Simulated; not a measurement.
{"formula": "Ra2US6", "space_group": "P4_2/nmc", "property": "relaxed structure and formation energy", "method": {"name": "r²SCAN+rVV10", "program": "dft", "known_error": "On compounds of Pa to Cm in our tests, with or without rVV10, it missed over 50 measured formation enthalpies by 0.07 to 0.08 eV per atom and 147 volumes by 2.2% on average."}, "notes": ["DFT took every step of the relaxation. No distortion of lower symmetry was looked for, except any that an order of spins or orbitals brings, so the crystal may be unstable against one.", "The values with spin–orbit coupling rest on a further run, with no atom moved and the spins started along c. All the others leave it out. With Pa to Cm we haven't tested the coupling's effect on the formation energy against measurement, and it can differ much between functionals and between programs.", "The hull is built from a list of measured and predicted phases of these elements, in the same method. Most of those were relaxed by a learned potential and then loosely by DFT, which in a few left the potential's cell as it was.", "In our tests the cohesive energies of Th to Cm missed by up to 1 eV per atom.", "A label such as S1 counts that element's sites, in the structure's order.", "The formation energy is relative to bcc Ra, α-U and orthorhombic S₈.", "Our list of phases has no other structure of this formula, so none was compared.", "Nearly all the compounds of Ra from which the hull is built are copies of like elements' compounds, so a missing competing phase is likelier than usual.", "A partly filled 5f shell has several states in r²SCAN, and a calculation can end in one that is up to 0.1 eV per atom above the lowest, with another gap and another ranking of the magnetic orders.", "The moments on uranium are the spins alone, without the orbital moment, which opposes the spin and is usually as large or larger. The real moments on uranium, and their order, may be quite different, or they may vanish.", "Radium and uranium have no stable isotopes, so this crystal is radioactive.", "With spin–orbit coupling a gap in r²SCAN+rVV10 is usually too narrow, so it needn't be nearer the real one than the gap without.", "r²SCAN+rVV10 can choose the wrong magnetic order, or give one to a crystal that really has none."], "caution": "Some of these results are doubtful; see the notes after them.", "structure": {"origin_choice": 2, "cell": {"a": 5.53, "c": 15.978}, "sites": [["Ra", "4c", 0.75, 0.25, 0.1163], ["U", "2a", 0.75, 0.25, 0.75], ["S", "4d", 0.25, 0.25, 0.2299], ["S", "8g", 0.25, 0.5623, 0.4143]], "relaxed_in": "r²SCAN+rVV10", "before_relaxation": {"source": "a guess, made by putting other elements into another crystal's structure, with its cell estimated from like compounds, by learned potentials and a fit to DFT's volumes", "space_group": "P4_2/nmc", "origin_choice": 2, "cell": {"a": 5.533, "c": 16.156}, "sites": [["Ra", "4c", 0.75, 0.25, 0.1142], ["U", "2a", 0.75, 0.25, 0.75], ["S", "4d", 0.25, 0.25, 0.2268], ["S", "8g", 0.25, 0.5604, 0.4156]]}}, "values": {"formation_energy_eV_per_atom": -1.73, "energy_above_hull_meV_per_atom": 0, "cohesive_energy_eV_per_atom": 4.82, "band_gap_eV": 0.5, "gap_is_direct": false, "least_direct_gap_eV": 0.56, "density_g_per_cm3": 6.0, "volume_Å3_per_atom": 27.14, "magnetic_order": "ferromagnetic", "kind_of_order_is_decided_in_this_method": false, "net_moment_μB_per_formula_unit": 2.0, "formation_energy_with_spin_orbit_eV_per_atom": -1.728, "band_gap_with_spin_orbit_eV": 0.39, "dimensions_of_bonding": 3, "is_polar": false, "nearest_neighbours_Å": {"S–S": 2.08, "U–S": 2.78, "Ra–S": 3.3}, "neighbours": {"Ra": "10 S at 3.30 to 3.70 Å", "U": "8 S (4 at 2.78 and 4 at 2.82 Å)", "S1": "2 U at 2.78 Å (167° apart) and 4 Ra (2 at 3.31 and 2 at 3.70 Å)", "S2": "1 S at 2.08 Å, 1 U at 2.82 Å and 3 Ra (2 at 3.30 and 1 at 3.39 Å)"}, "lowest_mixture_of_other_formulas": [{"formula": "RaUS3", "space_group": "Pnma", "share_of_atoms": 0.556, "formation_energy_eV_per_atom": -2.081, "structure_is_by_analogy": true}, {"formula": "RaS3", "space_group": "P-42_1m", "share_of_atoms": 0.444, "formation_energy_eV_per_atom": -1.265, "structure_is_by_analogy": true}], "energy_above_that_mixture_meV_per_atom": -11}, "notes_on_the_results": {"notes": ["Through its 10 S, Ra shares faces with 3 Ra and 4 U, edges with 4 Ra and 1 U, and corners with 6 Ra. Through its 8 S, U shares faces with 8 Ra, edges with 2 Ra, and corners with 4 U.", "The relaxed crystal is itself among the listed phases, one built by analogy with a form of Ba₂US₆.", "The magnetic order is undecided, since the lowest states are too close to rank with confidence.", "A distortion to a lower symmetry strains the crystal by up to 0.6% and shifts atoms by up to 0.02 Å, which is averaged out in the structure that is given. Before that averaging, U has 8 S at 2.77 to 2.83 Å.", "The band gap is indirect, from Γ to a point near k = (0.42, 0, 0.44). Both edges of the gap belong to the majority spin. The least direct gap within one spin lies at a point near k = (0.37, 0, 0.5). r²SCAN puts the filled 5f levels of uranium too high and the empty ones too low, so the real gap may be much wider than r²SCAN's. Here k is in the reciprocal axes of the conventional cell.", "Spin–orbit coupling changes the gap by at most a third, and on average narrows the direct gaps by under a third of the least one, so the bands are taken not to be inverted by it."]}, "run_times": {"relaxation_and_ground_state": ["r²SCAN+rVV10 single point, 3 runs (18 atoms): from 56 s (100 k-points, light settings) to 90 s (16 k-points, spin-polarised) on 4 vCPUs (Intel Xeon), summing to 3.9 min.", "r²SCAN+rVV10 single point, 26 runs (spin-polarised): from 26 s (18 atoms, 100 k-points, light settings) to 4.7 min (36 atoms, 64 k-points) on 16 vCPUs (Intel Xeon), summing to 39 min.", "r²SCAN+rVV10 relaxation, 5 runs (spin-polarised): from 3.0 min (18 atoms, 100 k-points, 6 steps) to 13 min (36 atoms, 30 k-points, 6 steps) on 16 vCPUs (Intel Xeon), summing to 31 min.", "r²SCAN+rVV10 single point with band energies, 3 runs (18 atoms, spin-polarised): from 57 s (32 k-points, bands at 18 k-points) to 3.1 min (100 k-points, bands at 87 k-points) on 16 vCPUs (Intel Xeon), summing to 5.6 min.", "r²SCAN+rVV10+SOC single point with band energies, 2 runs (18 atoms, 32 k-points): 7.5 min (bands at 18 k-points) and 31 min (with a search for the band edges over many further k-points) on 16 vCPUs (Intel Xeon).", "Together these used 31 vCPU-hours."]}}